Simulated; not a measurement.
{"formula": "SrZnSi", "space_group": "P-6m2", "property": "Bader charges", "method": {"name": "r²SCAN, with Bader's analysis of the density", "program": "our DFT code", "known_error": "In our tests on over 100 crystals, our DFT code's and VASP's mean charges of an element differed by 0.01 e in the median, and by about 0.3 e at most, in perchlorates, where our DFT code's match a calculation with all the electrons."}, "notes": ["A Bader charge is not an oxidation state: in a salt it's usually smaller, and in an alloy it also counts how the atoms share the space.", "Our own script averages the atoms' charges, and gives any maximum of the density on a bond between two like atoms of a non-metal or metalloid to those atoms.", "Electrons between the atoms, as in an electride, count as an atom's unless the density has a maximum there."], "caution": "The crystal's structure or ground state is in some doubt; see the notes after the results.", "values": {"mean_charges_e": {"Sr": 1.39, "Zn": -0.31, "Si": -1.08}, "mean_basin_volumes_Å3": {"Sr": 20.1, "Zn": 21.8, "Si": 29.9}}, "structure": {"cell": {"a": 4.226, "c": 4.644}, "sites": [["Sr", "1a", 0, 0, 0], ["Zn", "1d", "1/3", "2/3", 0.5], ["Si", "1f", "2/3", "1/3", 0.5]], "relaxed_in": "r²SCAN", "starting_structure": "a calculated one from the Materials Project"}, "ground_state": {"method": "r²SCAN", "program": "our DFT code", "energy_above_hull_meV_per_atom": 24, "magnetic_order": "none"}, "notes_on_the_results": {"notes": ["The remaining notes are on the crystal's structure and ground state.", "The crystal lies 24 meV per atom above another structure of this formula, one from the Materials Project in space group P6_3/mmc."]}, "run_times": {"this_property": ["Our DFT code, r²SCAN single point with Bader charges (3 atoms, 3,584 k-points): 16 s on 4 vCPUs (Intel Xeon)."]}}